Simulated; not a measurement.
{"formula": "Nb4ZnC2As", "space_group": "P-6m2", "property": "plasma frequency and Fermi velocity", "method": {"name": "r²SCAN", "program": "The DFT code and BoltzTraP2 26.3.1", "known_error": "In our tests on 28 metals, its plasma frequencies missed the measured ones by 13% in the median and were mostly too high, most of all in the magnets Fe and FeSn, at 1.7 and 2.6 times the measured."}, "notes": ["BoltzTraP2 interpolated the bands from 176 irreducible k-points. The sums over the Fermi surface are at 300 K, without spin–orbit coupling. The plasma frequency is Drude's, unscreened. All electrons are taken to have one mean free path λ, which isn't calculated. Correlations that make electrons heavier are left out."], "values": {"plasma_frequency_eV": 3.17, "rms_fermi_velocity_1e5_m_per_s": 4.11, "resistivity_times_mean_free_path_1e-16_ohm_m2": 21.3, "lowest_plasma_frequency_eV": 3.14, "highest_plasma_frequency_eV": 3.24, "resistivity_times_mean_free_path_along_best_axis_1e-16_ohm_m2": 20.5, "resistivity_times_mean_free_path_along_worst_axis_1e-16_ohm_m2": 21.7}, "structure": {"cell": {"a": 3.25, "c": 12.641}, "sites": [["Nb", "2g", 0, 0, 0.3533], ["Nb", "2h", "1/3", "2/3", 0.1692], ["Zn", "1a", 0, 0, 0], ["C", "2i", "2/3", "1/3", 0.2568], ["As", "1d", "1/3", "2/3", 0.5]], "relaxed_in": "r²SCAN", "starting_structure": "a calculated one from the Open Quantum Materials Database"}, "ground_state": {"method": "r²SCAN", "program": "dft", "energy_above_hull_meV_per_atom": 60, "magnetic_order": "none"}, "notes_on_the_results": {"notes": ["The plasma frequency is 3.14 eV in the ab plane and 3.24 along c, with a root mean square of 3.17. On their own k-mesh, these sums have 0.33 states per eV and atom at the Fermi level.", "The resistivity times λ is 21.7 × 10⁻¹⁶ Ω m² in the ab plane and 20.5 along c, with a harmonic mean of 21.3."]}, "run_times": {"this_property": ["r²SCAN single point with band energies, 2 runs (8 atoms, 576 k-points): 15 s (bands at 72 k-points) and 19 s (bands at 176 k-points) on 4 vCPUs (AMD EPYC).", "r²SCAN single point with band energies (8 atoms, 576 k-points, bands at 320 k-points): 13 s on 16 vCPUs (AMD EPYC).", "BoltzTraP2, band interpolation and Boltzmann transport, 2 runs (8 atoms, 4 bands): 4 s (72 irreducible k-points) and 4 s (176 irreducible k-points) on 4 vCPUs (AMD EPYC).", "Together these used 6.3 vCPU-minutes."]}}